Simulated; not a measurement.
{"formula": "BaZnS2", "space_group": "Pnma", "property": "electronic permittivity and Born charges", "method": {"name": "HSE06 perturbation theory, with the ions held, on the structure from r²SCAN+rVV10", "program": "dft", "known_error": "In our tests of HSE06 on 19 crystals without moments, the electronic permittivity was typically 2% from the measured one, and at worst 35% too low."}, "notes": ["The indices and the reflectance, at normal incidence, hold well below the gap and above the vibrations, and the polarisability is by Clausius and Mossotti's relation. A single permittivity is a mean over directions, and the single index and the reflectance follow from the mean electronic permittivity. The principal indices are listed lowest first, and the birefringence is their spread.", "Tensors have x along a and y in the plane of a and b, and a Born tensor is that of the atom at its site's listed position, with a row for each direction of the field. An element's sites are numbered in the structure's order.", "The structure's stability wasn't tested in HSE06.", "The remaining notes are on the crystal's structure and ground state.", "The gap in r²SCAN+rVV10 is typically 20 to 30% too narrow, by our tests."], "caution": "Some of these results are doubtful; see the notes after them.", "structure": {"cell": {"a": 6.902, "b": 4.039, "c": 14.759}, "sites": [["Ba", "4c", 0.0511, 0.25, 0.1559], ["Zn", "4c", 0.3909, 0.25, 0.9362], ["S", "4c", 0.2206, 0.25, 0.5179], ["S", "4c", 0.2723, 0.25, 0.7955]], "relaxed_in": "r²SCAN+rVV10", "starting_structure": "a calculated one from the Alexandria database"}, "values": {"electronic_permittivity": 4.66, "refractive_index": 2.16, "principal_refractive_indices": [2.135, 2.135, 2.205], "birefringence": 0.07, "reflectance_below_the_gap": 0.135, "electronic_polarisability_Å3_per_formula_unit": 13.5, "electronic_permittivity_tensor": [[4.56, 0, 0], [0, 4.86, 0], [0, 0, 4.56]], "born_charges_e": [{"site": "Ba", "mean": 2.64, "tensor": [[2.73, 0, -0.02], [0, 2.76, 0], [0.21, 0, 2.43]]}, {"site": "Zn", "mean": 1.89, "tensor": [[1.62, 0, 0.41], [0, 2.16, 0], [0.41, 0, 1.9]]}, {"site": "S1", "mean": -2.34, "tensor": [[-2.37, 0, -0.08], [0, -2.73, 0], [-0.06, 0, -1.94]]}, {"site": "S2", "mean": -2.19, "tensor": [[-1.99, 0, 0.24], [0, -2.2, 0], [0.18, 0, -2.39]]}]}, "ground_state": {"method": "r²SCAN+rVV10", "program": "dft", "energy_above_hull_meV_per_atom": 64, "magnetic_order": "none"}, "notes_on_the_results": {"notes": ["Those differ slightly, which adds to the error of any difference between the runs, and can by itself fail a check.", "The field's k-mesh was a little too coarse. So HSE06's response is corrected by two thirds of the change that r²SCAN shows from that mesh to a converged one, since HSE06's electronic permittivity changed by about that share in our tests. Uncorrected, the mean electronic permittivity is 4.59.", "The remaining notes are on the crystal's structure and ground state.", "Another structure of this formula, one from OQMD in space group Pnma too but with its atoms arranged differently, lies 37 meV per atom below the crystal."]}, "run_times": {"this_property": ["HSE06 single point (16 atoms, 12 k-points): 20 s on 16 vCPUs (Intel Xeon).", "HSE06 DFPT permittivity and Born charges with their ground state (16 atoms, 12 k-points): 13 min on 32 vCPUs (Intel Xeon).", "r²SCAN DFPT permittivity and Born charges with their ground state (16 atoms, 12 k-points): 80 s on 16 vCPUs (Intel Xeon).", "r²SCAN DFPT permittivity and Born charges with their ground state (16 atoms, 48 k-points, further k-points of its own for the field's response): 32 s on 16 vCPUs (Intel Xeon).", "Together these used 7.5 vCPU-hours."]}}